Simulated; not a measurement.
{"material": "Re(0001) on La-ended La₂SiO₅(010) (X1 oxyorthosilicate structure)", "family": "metal films on oxides and halides", "design": {"metal": "Re(0001)", "substrate": "La2SiO5(010):La"}, "interface": "Re(0001) on La-ended La₂SiO₅(010) (X1 oxyorthosilicate structure)", "metal_structure": "hcp", "model": "A clean film on a clean face, at 0 K. It is strained to a common cell with at least six of its atoms to a layer, and never to a smaller one or a multiple of that, even where the two lattices match, so it usually meets the face at many different sites. The work of adhesion is the work to part them, or twice the metal's surface energy if that is less. The contact angle follows from it by the Young–Dupré equation.", "method": "r²SCAN+rVV10 with PAW at 450 eV, in the DFT code. The learned potential PET-MAD searched for the face's reconstruction and the film's placing, and DFT relaxed the lowest that it found, with the ceramic's lower half held and the film's outer layers rigid. There is no dipole correction. Each material's crystal and surface energy, and an insulator's band edges, were calculated once beforehand, and aren't among this design's timed runs.", "check_against_measurements": {"summary": "The work of adhesion was compared with published wetting, mostly read at second hand (Harding 1970, Ogino 1973, Li 1992, Gladkikh 2015, and others). Nearly all is of liquid drops, whose works were divided by 0.78, the median ratio of the liquids' measured tensions to the calculated surface energies. On 46 pairs, changes were 0.73 J/m² off, against 0.84 for predicting none, but changes of substrate alone were no better than predicting none, and Fe, Co and Ni on silica came out about 1 J/m² too low. So the least change is supported only for a change of metal. A single contact angle, fitted to all pairs, does better, at 0.60. Pairs that reacted in the laboratory were left out, though some are allowed here, such as Ti on MgO. The angle was not scored, and the height and the barrier are unchecked. Three pairs that were found later, on Y₂O₃ and BaTiO₃, were missed by 0.4 to 0.6 J/m², and leave those figures nearly as they are. Only 16 of the listed crystals were compared, so the rest are unchecked, as are films of Sb, Bi and compounds.", "properties": {"work of adhesion": {"bar": "missed, with an error in a change of 0.73 J/m² where at most 0.45 was allowed, and 73% of signs right where 80% were needed", "least_change_taken_as_resolved": "0.8 J/m²"}}, "failed": {"a work of adhesion's change between two substrates": "an error in a change of 0.68 J/m², against a bar of 0.45 and 0.60 for predicting no change"}}, "known_limit": "The work to part is the strained film's, while the metal's surface energy is the unstrained one. The contact angle, the cap on the work of adhesion and any interface energy therefore mix the two, and may be biased where the strain changes the film's area by over 5%, as it does in this cell. The size of that bias wasn't calculated.", "warnings": ["This face's ending names its highest atoms, or an ionic crystal's highest cation, which needn't make up its whole outer plane."], "work_of_adhesion_J_per_m2": 1.26, "work_to_part_J_per_m2": 1.26, "work_to_part_before_sides_relax_J_per_m2": 2.27, "work_to_part_by_PET_MAD_J_per_m2": 0.99, "given_back_as_sides_relax_J_per_m2": {"film": 0.61, "ceramic": 0.41}, "contact_angle_degrees": 127, "metal_surface_energy_J_per_m2": 3.21, "ceramic_surface_energy_mean_of_both_faces_J_per_m2": 1.41, "first_layer_above_highest_ceramic_atom_angstrom": 2.33, "first_layer_to_nearest_ceramic_atom": {"Re–La": {"least_angstrom": 2.81, "mean_angstrom": 3.54, "film_atoms": 10, "film_atoms_near_the_least": 2, "near_means_within_angstrom": 0.35}, "Re–O": {"least_angstrom": 1.85, "mean_angstrom": 3.14, "film_atoms": 10, "film_atoms_near_the_least": 2, "near_means_within_angstrom": 0.35}, "Re–Si": {"least_angstrom": 4.69, "mean_angstrom": 5.57, "film_atoms": 10, "film_atoms_near_the_least": 1, "near_means_within_angstrom": 0.35}}, "in_the_top_angstrom_of_a_cell_of_the_bare_face": "2 La and 4 O", "area_angstrom2": 61.9, "film_principal_strains": [-0.0217, -0.0354], "angle_as_laid_between_film_shortest_in_plane_bond_and_face_shortest_repeat_degrees": 19.3, "k_mesh": [4, 3, 1], "electron_barrier_with_HSE06_edges_eV": 2.3, "ceramic_HSE06_gap_on_its_mesh_eV": 6.28, "barrier_range_over_the_middle_atoms_eV": 0.76, "barrier_definition": "The bulk's HSE06 conduction edge, lined up on the electrostatic potential at the slab's middle atoms, less the slab's r²SCAN+rVV10 Fermi level. The range is the span of those atoms' line-ups. That span is between single sites of a thin, relaxed slab, and isn't the mean's error. In 173 test designs the innermost atoms alone moved the mean by at most about 0.25 eV.", "bulk_HSE06_and_r2SCAN_edges_seconds_on_16_CPUs": 377, "crystals": ["La₂SiO₅ is indexed in P21/c, with a = 9.288 Å, b = 7.463 Å, c = 7.031 Å, β = 108.5°, as DFT relaxed it. It started from the Materials Project's entry mp-5152, which PET-MAD relaxed first."], "structure_relaxed_by_PET_MAD": {"cell_angstrom": [[7.031, 0.0, 0.0], [2.953, 8.806, 0.0], [0.0, 0.0, 34.489]], "elements": ["La", "O", "O", "La", "O", "O", "La", "O", "O", "La", "Si", "O", "O", "O", "O", "Si", "La", "O", "O", "La", "O", "O", "La", "O", "O", "La", "Si", "O", "O", "O", "O", "Si", "La", "O", "O", "La", "O", "O", "La", "O", "O", "La", "Si", "O", "O", "O", "O", "Si", "La", "O", "O", "La", "O", "O", "La", "O", "O", "La", "Si", "O", "O", "O", "O", "Si", "Re", "Re", "Re", "Re", "Re", "Re", "Re", "Re", "Re", "Re", "Re", "Re", "Re", "Re", "Re", "Re", "Re", "Re", "Re", "Re", "Re", "Re", "Re", "Re", "Re", "Re", "Re", "Re", "Re", "Re", "Re", "Re", "Re", "Re", "Re", "Re", "Re", "Re", "Re", "Re"], "positions_angstrom": [[3.518, 4.678, 19.682], [5.609, 5.76, 19.951], [1.577, 2.888, 19.722], [5.372, 8.054, 19.548], [4.21, 0.653, 18.724], [3.146, 7.085, 19.949], [8.884, 7.72, 18.098], [4.716, 3.285, 18.041], [2.056, 5.352, 17.962], [7.012, 4.308, 18.436], [4.486, 1.736, 17.571], [6.694, 6.845, 17.601], [4.272, 7.797, 17.304], [5.8, 1.17, 16.779], [3.27, 1.81, 16.458], [5.509, 7.025, 16.477], [3.014, 4.238, 16.063], [7.763, 3.406, 16.215], [5.135, 5.522, 15.994], [1.004, 0.971, 15.759], [9.297, 7.961, 15.118], [5.848, 7.989, 15.229], [4.513, 0.959, 14.359], [1.842, 5.434, 14.26], [4.334, 3.361, 14.235], [6.543, 4.321, 14.317], [9.071, 7.009, 13.842], [6.719, 1.814, 13.795], [2.143, 1.176, 13.533], [7.812, 7.579, 12.972], [3.271, 6.973, 12.762], [0.895, 1.774, 12.667], [3.38, 4.519, 12.341], [5.646, 5.406, 12.32], [8.11, 3.354, 12.268], [5.482, 7.832, 12.122], [4.041, 0.889, 11.376], [0.614, 0.857, 11.379], [9.002, 7.651, 10.564], [4.752, 3.325, 10.448], [2.148, 5.282, 10.501], [6.888, 4.609, 10.467], [4.402, 1.766, 10.079], [6.78, 7.083, 9.864], [4.339, 7.59, 10.015], [5.58, 0.983, 9.232], [3.207, 1.915, 8.947], [5.432, 7.104, 8.93], [3.194, 4.381, 8.369], [7.787, 3.578, 8.479], [5.388, 5.584, 8.367], [0.941, 1.282, 8.968], [2.572, 6.842, 8.183], [5.32, 8.224, 7.728], [4.588, 0.858, 6.802], [2.102, 5.086, 6.354], [4.977, 3.192, 6.811], [6.723, 4.484, 6.644], [2.289, 6.706, 6.583], [7.289, 0.803, 6.786], [2.617, 0.568, 5.5], [7.977, 7.459, 6.141], [3.69, 7.233, 5.8], [4.414, 8.622, 6.276], [1.501, 2.626, 21.574], [3.512, 4.267, 22.437], [2.988, 7.034, 21.992], [6.092, 3.421, 22.315], [5.579, 6.042, 22.112], [5.024, 8.837, 22.368], [8.087, 5.199, 22.336], [7.519, 7.861, 22.325], [4.074, 1.692, 22.264], [9.543, 9.635, 22.257], [2.545, 1.432, 24.499], [4.572, 3.168, 24.532], [4.038, 5.858, 24.423], [7.094, 2.292, 24.458], [6.527, 4.962, 24.462], [6.03, 7.561, 24.497], [2.017, 4.044, 24.542], [8.564, 6.703, 24.484], [8.027, 9.346, 24.478], [3.492, 8.442, 24.472], [1.547, 2.593, 26.764], [3.544, 4.354, 26.764], [3.024, 6.996, 26.764], [6.061, 3.474, 26.764], [5.541, 6.115, 26.764], [5.02, 8.757, 26.764], [8.058, 5.235, 26.764], [7.538, 7.876, 26.764], [4.065, 1.712, 26.764], [9.534, 9.638, 26.764], [2.56, 1.419, 28.989], [4.557, 3.18, 28.989], [4.036, 5.822, 28.989], [7.074, 2.299, 28.989], [6.554, 4.941, 28.989], [6.033, 7.583, 28.989], [2.039, 4.061, 28.989], [8.55, 6.702, 28.989], [8.03, 9.344, 28.989], [3.516, 8.464, 28.989]]}, "structure_relaxed_by_DFT": {"cell_angstrom": [[7.031, 0.0, 0.0], [2.953, 8.806, 0.0], [0.0, 0.0, 34.489]], "elements": ["La", "O", "O", "La", "O", "O", "La", "O", "O", "La", "Si", "O", "O", "O", "O", "Si", "La", "O", "O", "La", "O", "O", "La", "O", "O", "La", "Si", "O", "O", "O", "O", "Si", "La", "O", "O", "La", "O", "O", "La", "O", "O", "La", "Si", "O", "O", "O", "O", "Si", "La", "O", "O", "La", "O", "O", "La", "O", "O", "La", "Si", "O", "O", "O", "O", "Si", "Re", "Re", "Re", "Re", "Re", "Re", "Re", "Re", "Re", "Re", "Re", "Re", "Re", "Re", "Re", "Re", "Re", "Re", "Re", "Re", "Re", "Re", "Re", "Re", "Re", "Re", "Re", "Re", "Re", "Re", "Re", "Re", "Re", "Re", "Re", "Re", "Re", "Re", "Re", "Re"], "positions_angstrom": [[3.507, 4.731, 19.652], [5.665, 5.66, 19.837], [1.489, 2.946, 19.687], [5.406, 7.933, 19.51], [4.236, 0.591, 18.694], [3.156, 7.125, 19.875], [8.914, 7.686, 17.972], [4.673, 3.26, 18.022], [2.064, 5.335, 17.887], [6.967, 4.33, 18.302], [4.488, 1.701, 17.563], [6.73, 6.824, 17.484], [4.307, 7.791, 17.232], [5.819, 1.186, 16.753], [3.276, 1.753, 16.435], [5.521, 7.008, 16.391], [3.037, 4.187, 16.05], [7.794, 3.369, 16.138], [5.145, 5.481, 15.967], [1.012, 0.959, 15.732], [9.262, 7.949, 15.125], [5.83, 7.94, 15.108], [4.521, 0.945, 14.348], [1.844, 5.419, 14.252], [4.338, 3.344, 14.194], [6.557, 4.305, 14.284], [9.069, 6.996, 13.839], [6.715, 1.803, 13.781], [2.148, 1.177, 13.521], [7.826, 7.568, 12.941], [3.283, 6.972, 12.769], [0.895, 1.774, 12.667], [3.38, 4.519, 12.341], [5.646, 5.406, 12.32], [8.11, 3.354, 12.268], [5.482, 7.832, 12.122], [4.041, 0.889, 11.376], [0.614, 0.857, 11.379], [9.002, 7.651, 10.564], [4.752, 3.325, 10.448], [2.148, 5.282, 10.501], [6.888, 4.609, 10.467], [4.402, 1.766, 10.079], [6.78, 7.083, 9.864], [4.339, 7.59, 10.015], [5.58, 0.983, 9.232], [3.207, 1.915, 8.947], [5.432, 7.104, 8.93], [3.194, 4.381, 8.369], [7.787, 3.578, 8.479], [5.388, 5.584, 8.367], [0.941, 1.282, 8.968], [2.572, 6.842, 8.183], [5.32, 8.224, 7.728], [4.588, 0.858, 6.802], [2.102, 5.086, 6.354], [4.977, 3.192, 6.811], [6.723, 4.484, 6.644], [2.289, 6.706, 6.583], [7.289, 0.803, 6.786], [2.617, 0.568, 5.5], [7.977, 7.459, 6.141], [3.69, 7.233, 5.8], [4.414, 8.622, 6.276], [1.486, 2.64, 21.51], [3.463, 4.248, 22.418], [2.991, 7.044, 22.037], [6.066, 3.441, 22.324], [5.548, 6.044, 22.221], [5.007, 8.894, 22.338], [8.055, 5.258, 22.337], [7.493, 7.9, 22.313], [4.083, 1.694, 22.235], [9.549, 9.68, 22.275], [2.525, 1.468, 24.421], [4.567, 3.187, 24.491], [3.998, 5.854, 24.381], [7.083, 2.304, 24.406], [6.505, 4.984, 24.454], [5.997, 7.594, 24.44], [1.984, 4.05, 24.473], [8.534, 6.722, 24.417], [8.007, 9.364, 24.441], [3.468, 8.439, 24.433], [1.524, 2.601, 26.76], [3.521, 4.362, 26.76], [3.0, 7.004, 26.76], [6.038, 3.482, 26.76], [5.517, 6.124, 26.76], [4.997, 8.765, 26.76], [8.035, 5.243, 26.76], [7.514, 7.885, 26.76], [4.041, 1.721, 26.76], [9.511, 9.646, 26.76], [2.536, 1.427, 28.984], [4.533, 3.188, 28.984], [4.013, 5.83, 28.984], [7.05, 2.308, 28.984], [6.53, 4.95, 28.984], [6.009, 7.591, 28.984], [2.016, 4.069, 28.984], [8.527, 6.711, 28.984], [8.006, 9.353, 28.984], [3.492, 8.472, 28.984]]}, "run_times": ["search of a film's placings with PET-MAD (104 atoms): 97 s on 16 vCPUs (AMD EPYC).", "r²SCAN+rVV10 relaxation of a slab, 5 runs (40 to 104 atoms): 50 to 379 s each on 16 vCPUs (AMD EPYC).", "r²SCAN+rVV10 levels of a slab (104 atoms): 115 s on 16 vCPUs (Intel Xeon)."]}